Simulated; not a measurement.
{"formula": "LaMnOTe2", "space_group": "C2/m", "property": "magnetic moments under pressure", "method": {"name": "r²SCAN, from cells of slightly less and more volume with the shape and atoms relaxed, at 0 K", "program": "dft", "known_error": "In our tests of r²SCAN on three strongly magnetic metals, the net moment's fall with pressure was within 12% of the measured one in two of them, but three times too small in YFe₂, and in 29 crystals whose d ln m/d ln V was 1 or more, another meta-GGA found no magnetic order in half, and typically differed by a factor of two in the rest."}, "notes": ["The values leave out spin–orbit coupling.", "The remaining notes are on the crystal's structure and ground state.", "r²SCAN can give a metal moments that are too large, or that the real one lacks, and can choose the wrong order."], "structure": {"cell": {"a": 12.344, "b": 4.124, "c": 9.196, "beta": 90.41}, "sites": [["La", "4i", 0.2253, 0, 0.333], ["Mn", "2a", 0, 0, 0], ["Mn", "2d", 0, 0.5, 0.5], ["O", "4i", 0.3259, 0, 0.5553], ["Te", "4i", 0.0472, 0, 0.7027], ["Te", "4i", 0.3547, 0, 0.9682]], "relaxed_in": "r²SCAN", "starting_structure": "a guess, made by putting other elements into another crystal's structure, and relaxing or resizing it with learned potentials"}, "values": {"log_moment_slope_with_log_volume": 0.43, "hydrostatic_bulk_modulus_GPa": 52.0}, "ground_state": {"method": "r²SCAN", "program": "dft", "energy_above_hull_meV_per_atom": 61, "magnetic_order": "ferromagnetic"}, "notes_on_the_results": {"notes": ["With 2% less and more volume (steps of 0.02 in ln V), and the shape and atoms relaxed, in the same magnetic order, the pressure changes by +1.13 and −0.95 GPa, which is a bulk modulus of 52.0 GPa. Each 1% of volume changes a by 0.47%, b by 0.15% and c by 0.39%, and the angles too.", "The integral of the spin density's size, which is 0.95 μB per atom, changes by −0.88% when squeezed and by +0.86% when stretched, so d ln m/d ln V is 0.43. The net moment doesn't change."]}, "run_times": {"this_property": ["r²SCAN relaxation in a fixed cell, 9 runs (10 atoms, 384 k-points, spin-polarised): from 46 s (4 steps) to 84 s (5 steps) on 16 vCPUs, summing to 10 min."]}}